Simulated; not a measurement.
{"formula": "LaMg", "space_group": "Pm-3m", "property": "relaxed structure and ground state", "method": {"name": "r²SCAN", "program": "ABINIT 10.8.3", "in_general": "The crystal is relaxed with density functional theory in ABINIT, a plane-wave PAW code, using r²SCAN, a meta-GGA functional, with spin. DFT starts from a learned potential's guess (PET-MAD or PET-OMat) where that lies near the starting structure, and from the starting structure too where the guess goes far. A few collinear magnetic orders are tried wherever a moment survives, and the relaxation keeps the starting symmetry unless such an order lowers it. All this is at 0 K, for perfectly ordered crystals, without zero-point energy, spin–orbit coupling, a Hubbard U or long-range dispersion forces. ABINIT's PAW files are the JTH set, which was made with PBE."}, "values": {"volume_Å3_per_atom": 31.58, "density_g_per_cm3": 4.29, "formation_energy_eV_per_atom": -0.124, "band_gap_eV": 0.0, "magnetic_order": "none"}, "structure": {"cell": {"a": 3.982}, "sites": [["La", "1a", 0, 0, 0], ["Mg", "1b", 0.5, 0.5, 0.5]], "relaxed_in": "r²SCAN", "starting_structure": "a measured one from the Crystallography Open Database", "before_relaxation": {"space_group": "Pm-3m", "cell": {"a": 3.97}, "sites": [["La", "1a", 0, 0, 0], ["Mg", "1b", 0.5, 0.5, 0.5]]}}, "measured": ["Measured at an unlisted temperature: a = 3.970 Å (Iandelli and Palenzona, Journal of the Less-Common Metals 9, 1, 1965; COD 1523871). The relaxed volume is 0.9% larger."], "notes_on_the_results": {"notes": ["Relaxed LaMg: space group Pm-3m, 2 atoms in the primitive cell, 31.58 Å³ per atom, 4.29 g/cm³", "Neighbours: La has 8 Mg at 3.45 Å and 6 La at 3.98 Å. Mg has 8 La at 3.45 Å [cube]. The shortest Mg–Mg distance is 3.98 Å.", "Formation energy: −0.124 eV per atom, from double hcp La (space group P6_3/mmc) and hcp Mg (space group P6_3/mmc).", "Magnetism: no moments. No lower state came from starting with parallel spins.", "Band gap (r²SCAN): none, so it is a metal. The density of states at the Fermi level, averaged over about 0.1 eV, is 1.05 per eV per atom."]}, "run_times": {"this_calculation": ["ABINIT, r²SCAN single point, 3 runs (2 atoms, light settings): from 30 s (686 k-points) to 96 s (686 k-points, spin-polarised) on 16 vCPUs (AMD EPYC), summing to 3.5 min.", "The learned potential PET-OMat, finite-difference Hessian to precondition DFT's relaxation, 2 runs (2 atoms): 13 to 18 s each on 4 vCPUs (AMD EPYC).", "ABINIT, r²SCAN relaxation, 2 runs (2 atoms, 3 steps): 3.0 min (686 k-points) and 3.8 min (2,048 k-points) on 16 vCPUs (AMD EPYC).", "ABINIT, r²SCAN single point with band energies (2 atoms, 686 k-points, bands at 100 k-points): 53 s on 16 vCPUs (AMD EPYC).", "Together these used 3.0 vCPU-hours."]}}